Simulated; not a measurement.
{"formula": "LiEuPSe4", "space_group": "Ama2", "property": "relaxed structure and ground state", "method": {"name": "optB86b-vdW", "program": "VASP 6.6.1", "in_general": "The crystal is relaxed with density functional theory in VASP, a plane-wave PAW code, using optB86b-vdW, a nonlocal van der Waals functional, with spin. DFT starts from a learned potential's guess (PET-MAD or PET-OMat) where that lies near the starting structure, and from the starting structure too where the guess goes far. A few collinear magnetic orders are tried wherever a moment survives, and the relaxation keeps the starting symmetry unless such an order lowers it. All this is at 0 K, for perfectly ordered crystals, without zero-point energy, spin–orbit coupling or a Hubbard U. VASP gives the energies, forces and stresses, and our own optimiser moves the atoms and the cell, with the stress corrected for the finite cutoff.", "caveats": ["The ground state's runs didn't search the filling of the open d or f shell, so a state of lower energy, perhaps with a gap, may have been missed."]}, "caution": "Some of these results are doubtful; see the notes after them.", "structure": {"cell": {"a": 9.726, "b": 9.806, "c": 7.267}, "sites": [["Li", "4a", 0, 0, 0], ["Eu", "4a", 0, 0, 0.4726], ["P", "4b", 0.25, 0.2102, 0.9822], ["Se", "4b", 0.25, 0.0198, 0.1632], ["Se", "4b", 0.25, 0.394, 0.1663], ["Se", "8c", 0.0551, 0.2102, 0.8124]], "relaxed_in": "optB86b-vdW", "starting_structure": "a calculated one from the Materials Project", "before_relaxation": {"space_group": "Ama2", "cell": {"a": 9.713, "b": 10.012, "c": 7.593}, "sites": [["Li", "4a", 0, 0, 0], ["Eu", "4a", 0, 0, 0.4746], ["P", "4b", 0.25, 0.2159, 0.9989], ["Se", "4b", 0.25, 0.0291, 0.1695], ["Se", "4b", 0.25, 0.3995, 0.1691], ["Se", "8c", 0.0569, 0.213, 0.8348]]}}, "values": {"volume_Å3_per_atom": 24.75, "density_g_per_cm3": 4.85, "formation_energy_eV_per_atom": -0.908, "band_gap_eV": 0.06, "least_direct_gap_eV": 0.08, "magnetic_order": "antiferromagnetic", "net_spin_moment_μB_per_formula_unit": 0.0, "largest_atomic_spin_moment_μB": 6.73}, "notes_on_the_results": {"notes": ["Relaxed LiEuPSe₄: space group Ama2, 14 atoms in the primitive cell, 24.75 Å³ per atom, 4.85 g/cm³", "Neighbours: Li has 4 Se (2 at 2.53 and 2 at 2.71 Å) and 1 Eu at 3.43 Å [LiSe₄, with angles of 89, 115, 119 and 128°]. Eu has 8 Se at 3.00 to 3.32 Å and 1 Li at 3.43 Å. P has 4 Se (1 at 2.24, 2 at 2.26 and 1 at 2.28 Å). Se1 has 1 P at 2.28 Å, 2 Li at 2.71 Å and 2 Eu at 3.32 Å. Se2 has 1 P at 2.24 Å and 2 Eu at 3.00 Å. Se3 has 1 P at 2.26 Å, 1 Li at 2.53 Å and 2 Eu at 3.12 and 3.26 Å.", "Formation energy: −0.908 eV per atom, from bcc Li (space group Im-3m), bcc Eu (space group Im-3m, antiferromagnetic in optB86b-vdW), black P (space group Cmce; measured enthalpies usually start from red P or else from white P, which lies higher) and trigonal Se (space group P3_121).", "Magnetism: undecided, since the lowest states are too close to rank with confidence. One has a net moment of 6.9 μB per formula unit, and the results here are for another, which is antiferromagnetic, with no net moment. Spins are opposed in all of the Eu–Eu pairs at 4.86 Å and in none at 6.10 Å. The spins form alternating (100) layers, 4.9 Å apart. The pairs that Se bridges at over 140° are Eu–Se–Eu at 6.10 Å (146°), all parallel. The moments within atomic spheres, whose radii are about 0.4 of each atom's shortest bond and so grow with it, are Eu ±6.73 μB.", "This is the lowest state found from nine collinear starts. On the structure relaxed from parallel spins, rougher runs with fewer k-points give the states these energies in meV per Eu, by the share of Eu–Eu pairs that are opposed: none at 4.86 Å and all at 6.10 Å, −6.0; this order (all at 4.86 Å and none at 6.10 Å), −5.9; half at 4.86 Å and all at 6.10 Å, −4.3; half at 4.86 Å and half at 6.10 Å, −4.1; parallel, 0. With the full k-points, and relaxed only where that promised a gain, this state lies 3.9 meV per Eu below parallel spins. Relaxing this order promised next to no gain, so its structure is the one to which the parallel start relaxed. The order that is lowest in the list has no final run to set against this one, so the pattern of the opposed spins is in doubt. The list leaves out further states, from −3.2 up.", "Band gap (optB86b-vdW): 0.06 eV, indirect, from a point near k = (0.43, 0.17, 0.25) to the zone-boundary point k = (0, 1, 0). The least direct gap is 0.08 eV, at the zone-boundary point k = (0, 1, 0). But optB86b-vdW puts europium's filled 4f states too high, so the real gap may be much wider. Here k is in the reciprocal axes of the conventional cell."], "on_the_method": {"caveats": ["The least direct gap is 0.08 eV, at the zone-boundary point k = (0, 1, 0). But optB86b-vdW puts europium's filled 4f states too high, so the real gap may be much wider.", "Relaxing this order promised next to no gain, so its structure is the one to which the parallel start relaxed. The order that is lowest in the list has no final run to set against this one, so the pattern of the opposed spins is in doubt."]}}, "run_times": {"this_calculation": ["VASP, optB86b-vdW single point, 9 runs (14 atoms, spin-polarised): from 71 s (16 k-points, light settings) to 6.0 min (144 k-points) on 16 vCPUs (AMD EPYC), summing to 33 min.", "VASP, optB86b-vdW single point, 7 runs (28 atoms, spin-polarised, light settings): from 4.0 min (48 k-points) to 11 min (64 k-points) on 32 vCPUs, summing to 50 min.", "The learned potential PET-OMat, finite-difference Hessian to precondition DFT's relaxation (14 atoms): 10 s on 4 vCPUs (Intel Xeon).", "VASP, optB86b-vdW relaxation (14 atoms, 63 k-points, spin-polarised, 6 steps): 22 min on 16 vCPUs (Intel Xeon).", "VASP, optB86b-vdW single point with band energies (14 atoms, 144 k-points, bands at 184 k-points, spin-polarised): 14 min on 16 vCPUs (Intel Xeon).", "Together these used 45 vCPU-hours."]}}